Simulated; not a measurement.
{"formula": "Cu2AuPS4", "space_group": "I-42m", "property": "large polarons", "method": {"name": "r²SCAN, by Fröhlich's model and Feynman's solution of it, from the band masses, the Born charges and the vibrations at Γ", "program": "dft", "known_error": "In our tests on six simple semiconductors and halides, the electrons' coupling lay within 20% of the value that follows from measurements in five (listed by Devreese, arXiv:cond-mat/0004497) and was half of it in CuCl (whose measured phonon we took from memory), and holes, edges of d or f bands and compounds of Pb, Bi or Po weren't tested."}, "notes": ["Spin–orbit coupling is left out. Where the edge is made of the p, d or f levels of Au, it can change a mass severalfold, and the other values change with the mass.", "Masses are in electron masses, at the polar phonons' energy from each band edge, and α is the Fröhlich coupling. The model leaves out short-range forces, which can trap a carrier whatever its α.", "Here k is in the reciprocal vectors of the cell that is given.", "The remaining notes are on the crystal's structure and ground state.", "r²SCAN puts Cu's and Ag's filled d levels too high, so such a compound's gap is typically 0.6 to 1.1 eV too narrow, and can close."], "caution": "Some of these results are doubtful; see the notes after them.", "structure": {"cell": {"a": 5.42, "c": 9.951}, "sites": [["Cu", "4d", 0, 0.5, 0.25], ["Au", "2a", 0, 0, 0], ["P", "2b", 0, 0, 0.5], ["S", "8i", 0.2173, 0.2173, 0.3737]], "relaxed_in": "r²SCAN", "starting_structure": "a calculated one from the Alexandria database"}, "values": {"electron_frohlich_coupling": null, "electron_polaron_binding_meV": null, "electron_polaron_mass_m_e": null, "hole_frohlich_coupling": null, "hole_polaron_binding_meV": null, "hole_polaron_mass_m_e": null, "mean_longitudinal_polar_phonon_meV": null}, "ground_state": {"method": "r²SCAN", "program": "dft", "energy_above_hull_meV_per_atom": 59, "magnetic_order": "none"}, "notes_on_the_results": {"notes": ["A polar vibration is so soft that the coupling depends on small errors in the forces. The lowest polar one lies at 7i cm⁻¹, and its kinetic energy is 49% Au, 34% Cu and 16% S.", "ε∞ is 9.75 and ε₀ is too large to be sure of, and 1/ε∞ − 1/ε₀, as a mean over directions, is 0.118. The longitudinal polar modes that screen most lie between 1 and 21 meV. One mean stands for them only roughly. Of all this, only ε∞ counts as a value.", "Electrons, at Γ: the conductivity mass is 0.19, and α uses ⟨√m⟩² = 0.19. Summed over the polar modes, α is 4.87, and with a mean phonon of 2 meV the length √(ħ/2mω) is 91.2 Å. The polaron is bound by 12.4 meV, and its mass is 0.71. None of these numbers for the electrons counts as a value, since they rest on that soft vibration.", "Holes, at a point near k = (0.61, 0, 0): the conductivity mass is 0.83, and α uses ⟨√m⟩² = 0.86. Summed over the polar modes, α is 10.14, and with a mean phonon of 2 meV the length √(ħ/2mω) is 43.0 Å. The polaron is bound by 33.0 meV, and its mass is 150. The polaron's binding and mass are unsure, since so strongly coupled a carrier may well trap itself and hop, which a large polaron's model doesn't describe. Another valley, 0.06 eV further from the gap, is left out. None of these numbers for the holes counts as a value, since they rest on that soft vibration.", "The lowest vibration at Γ, at 7i cm⁻¹, is too near zero to tell whether the crystal would distort.", "With so narrow a calculated gap, ε∞ and a light band's mass can be far off, and the polarons' values with them."]}, "run_times": {"this_property": ["r²SCAN DFPT Γ-point phonons, permittivity and Born charges with their ground state (8 atoms, 144 k-points, 288-point k-mesh for the field's response in a reduced basis): 2.1 min on 16 vCPUs (AMD EPYC).", "r²SCAN single point with band energies, 6 runs (8 atoms, 75 k-points): from 3 s (bands at 4 k-points) to 17 s (bands at 49 k-points) on 4 vCPUs, summing to 53 s.", "Together these used 37 vCPU-minutes."]}}